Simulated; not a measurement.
{"formula": "CsH2I", "space_group": "Pmmn", "property": "refractive index and optical absorption", "method": {"name": "r²SCAN+rVV10 by independent particles, moved to HSE06's gap, without excitons, local fields, phonons or spin–orbit coupling", "program": "dft", "known_error": "In our tests on 54 crystals with direct gaps over 1.2 eV, it missed the refractive index measured below the gap by 3% on average, while Abbe numbers were about a quarter too high, and absorption near the edge was often only half the measured."}, "notes": ["If p, d or f levels of I form a band edge, spin–orbit coupling mixes them, which can brighten a weak or forbidden transition, though not one that parity forbids, and can shrink the spread between polarisations.", "The onsets rest on HSE06's gap, which is too narrow in such halides, and leave out excitons, which lower a real edge and so take back part of that error. In our tests on five, that gap lay from 1.5 eV under the measured edge of absorption to 0.3 above it.", "The remaining notes are on the crystal's structure and ground state.", "The gap in r²SCAN+rVV10 is typically 20 to 30% too narrow, by our tests.", "With spin–orbit coupling a gap in r²SCAN+rVV10 is usually too narrow, so it needn't be nearer the real one than the gap without."], "caution": "Some of these results are doubtful; see the notes after them.", "values": {"refractive_index_at_long_wavelengths": 1.7, "electronic_permittivity": 2.88, "refractive_index_at_589_nm": 1.73, "refractive_index_at_589_nm_by_polarisation": {"along a": 1.71, "along b": 1.76, "along c": 1.73}, "birefringence_at_long_wavelengths": 0.048, "birefringence_at_589_nm": 0.053, "abbe_number": 29, "onset_of_direct_absorption_at_1_per_μm_eV": 5.47, "onset_above_band_gap_eV": 0.09, "onset_of_direct_absorption_at_10_per_μm_eV": 5.81, "direct_absorption_at_589_nm_per_μm": 0, "efficiency_of_an_ideal_solar_cell_0.5_μm_thick_by_direct_absorption_percent": 0.0}, "structure": {"origin_choice": 2, "cell": {"a": 5.42, "b": 5.599, "c": 7.929}, "sites": [["Cs", "2a", 0.25, 0.25, 0.2502], ["H", "4e", 0.25, 0.6833, 0.5316], ["I", "2a", 0.25, 0.25, 0.7724]], "relaxed_in": "r²SCAN+rVV10", "starting_structure": "a calculated one from the Alexandria database"}, "ground_state": {"method": "r²SCAN+rVV10", "program": "dft", "energy_above_hull_meV_per_atom": 28, "magnetic_order": "none"}, "notes_on_the_results": {"notes": ["Every transition is moved up by 0.65 eV, which makes the least direct gap 5.40 eV, as in HSE06. The band gap in HSE06 is 5.38 eV, and without phonons nothing is absorbed between the two.", "The transition across r²SCAN+rVV10's least direct gap, at Γ, is forbidden or nearly so: its Kane energy 2|p|²/m is under 0.01 eV. The first transition at that point whose mean Kane energy is 1 eV or more lies 0.10 eV higher.", "Some polarisation reaches 1 per μm at 5.46 eV, and at 5.61 eV all of them do, a spread of 0.15 eV. By axis, it is first reached at 5.61 eV along a, 5.46 eV along b and 5.47 eV along c.", "Up to 12 eV, the mean ε₂, smoothed by 0.1 eV, has peaks of 4.4 at 6.4 eV and 4.2 at 8.1 eV.", "Spin–orbit coupling, which is left out, narrows the least direct gap by 0.30 eV, and may move the onsets by as much."]}, "run_times": {"this_property": ["HSE06 single point with band energies (8 atoms, 24 k-points, bands at 4 k-points): 7 s on 16 vCPUs (Intel Xeon).", "r²SCAN+rVV10 single point with independent-particle optics (8 atoms, 72 k-points, 36-point k-mesh for the optics, 71 bands, k·p interpolation between the k-points): 59 s on 4 vCPUs (Intel Xeon).", "r²SCAN+rVV10 single point with independent-particle optics (8 atoms, 72 k-points, 1 k-point for the optics, 24 empty bands): 35 s on 4 vCPUs (Intel Xeon).", "Together these used 8.1 vCPU-minutes."]}}